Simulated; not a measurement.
{"formula": "CaTe", "space_group": "Fm-3m", "property": "relaxed structure and ground state", "method": {"name": "revPBE", "program": "dft", "in_general": "The crystal is relaxed with density functional theory in a plane-wave PAW code, using revPBE, a GGA functional, with spin. DFT starts from a learned potential's guess (PET-MAD or PET-OMat) where that lies near the starting structure, and from the starting structure too where the guess goes far. A few collinear magnetic orders are tried wherever a moment survives, and the relaxation keeps the starting symmetry unless such an order lowers it. All this is at 0 K, for perfectly ordered crystals, without zero-point energy, spin–orbit coupling, a Hubbard U or long-range dispersion forces.", "caveats": ["Spin–orbit coupling, which is left out, may narrow this gap. In our tests on 257 tellurides, pooled over methods from PBE and r²SCAN to hybrids and G₀W₀, it took 0.2 eV off the gap in the median, and up to 0.6."]}, "structure": {"cell": {"a": 6.464}, "sites": [["Ca", "4a", 0, 0, 0], ["Te", "4b", 0.5, 0.5, 0.5]], "relaxed_in": "revPBE", "starting_structure": "a measured one from the Crystallography Open Database", "before_relaxation": {"space_group": "Fm-3m", "cell": {"a": 6.345}, "sites": [["Ca", "4a", 0, 0, 0], ["Te", "4b", 0.5, 0.5, 0.5]]}}, "values": {"volume_Å3_per_atom": 33.76, "density_g_per_cm3": 4.12, "formation_energy_eV_per_atom": -1.642, "band_gap_eV": 1.71, "least_direct_gap_eV": 2.73, "magnetic_order": "none"}, "measured": ["Measured at an unlisted temperature: a = 6.345 Å (Wyckoff, Crystal Structures, volume 1, 1963; COD 9008608). The relaxed volume is 5.7% larger."], "notes_on_the_results": {"notes": ["Relaxed CaTe: space group Fm-3m, 2 atoms in the primitive cell, 33.76 Å³ per atom, 4.12 g/cm³", "Neighbours: Ca has 6 Te at 3.23 Å [CaTe₆ octahedron]. Te has 6 Ca at 3.23 Å.", "Formation energy: −1.642 eV per atom, from fcc Ca (space group Fm-3m) and trigonal Te (space group P3_121).", "Magnetism: no moments survive from a start with parallel spins.", "Band gap (revPBE): 1.71 eV, indirect, from Γ to X. The least direct gap is 2.73 eV, at X. Spin–orbit coupling, which is left out, may narrow this gap. In our tests on 257 tellurides, pooled over methods from PBE and r²SCAN to hybrids and G₀W₀, it took 0.2 eV off the gap in the median, and up to 0.6."]}, "run_times": {"this_calculation": ["revPBE single point, 2 runs (2 atoms): 1 s (8×8×8 k-mesh) and 2 s (5×5×5 k-mesh, spin-polarised) on 4 vCPUs (AMD EPYC).", "revPBE relaxation (2 atoms, 5×5×5 k-mesh, 4 steps): 2 s on 4 vCPUs (AMD EPYC).", "revPBE single point with band energies, 4 runs (2 atoms, 5×5×5 k-mesh): from 1 s (bands at 47 k-points) to 1 s (bands at 4 k-points) on 4 vCPUs (AMD EPYC), summing to 4 s.", "Together these used 36 vCPU-seconds."]}}